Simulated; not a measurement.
{"series": "Mg on In's site in different crystals, at a charge of +1, as a scatterer of heat", "what_changes": "the host, in order of its own conductivity", "about": "These values are gathered from the members' own records, and the series may have further members that aren't given here. A pair of members is compared in the methods that have both. The methods disagree on it if two put it in opposite orders, each by more than any stated margin, and it's otherwise too close to tell if one is within that margin. Signs are counted likewise. A percentage is null where the mean size is within the margin. Agreement between methods doesn't show that they're right.", "quantities": [{"quantity": "the thermal resistivity that 1e20 defects per cm³ add at 300 K, in m K/kW", "methods_and_checks": ["Each value is from VASP's force constants in that method, our T-matrix for one defect, and phono3py's Boltzmann equation, with our own sum over the three lowest branches. HSE06 and PBEsol take part of their force constants from r²SCAN, so the three aren't independent. Scattering by free carriers is left out, and for dopants that give them the measured added resistivity is typically four times r²SCAN's. For other impurities r²SCAN's is typically off by a factor of 1.6, either way. Both missed our pass mark of 1.5. Defects nearly always lower the conductivity, so the tally of signs says little here."], "members": [{"member": "In2O3", "note": "It's at 24d (0.2838, 0, 0.25).", "r²SCAN": 13.9, "HSE06": 12.1, "PBEsol": 14.4}, {"member": "ordered InGaZnO4", "r²SCAN": 12.9, "HSE06": 11.7, "PBEsol": 14.0}], "agreement": {"all methods": {"on_each_member's_sign": {"agree": 2, "disagree": 0}, "on_each_pair's_order": {"agree": 1, "disagree": 0}}, "HSE06 against r²SCAN": {"on_each_member's_sign": {"agree": 2, "disagree": 0}, "on_each_pair's_order": {"agree": 1, "disagree": 0}, "mean_difference": -1.5, "mean_absolute_difference_as_percent_of_the_mean_size": 11.2, "mean_absolute_difference_in_changes_between_members_as_percent_of_their_mean_size": 60.0}, "PBEsol against r²SCAN": {"on_each_member's_sign": {"agree": 2, "disagree": 0}, "on_each_pair's_order": {"agree": 1, "disagree": 0}, "mean_difference": 0.8, "mean_absolute_difference_as_percent_of_the_mean_size": 6.0, "mean_absolute_difference_in_changes_between_members_as_percent_of_their_mean_size": 60.0}}}, {"quantity": "the fall in the conductivity, as a mean over directions, at 300 K with 1e20 defects per cm³, in per cent", "methods_and_checks": ["Each value is from VASP's force constants in that method, our T-matrix for one defect, and phono3py's Boltzmann equation, with our own sum over the three lowest branches. HSE06 and PBEsol take part of their force constants from r²SCAN, so the three aren't independent. Scattering by free carriers is left out, and for dopants that give them the measured added resistivity is typically four times r²SCAN's. For other impurities r²SCAN's is typically off by a factor of 1.6, either way. Both missed our pass mark of 1.5. Defects nearly always lower the conductivity, so the tally of signs says little here."], "members": [{"member": "In2O3", "note": "It's at 24d (0.2838, 0, 0.25).", "r²SCAN": 15.1, "HSE06": 12.9, "PBEsol": 15.0}, {"member": "ordered InGaZnO4", "r²SCAN": 24.2, "HSE06": 22.9, "PBEsol": 24.7}], "agreement": {"margin": 1.0, "all methods": {"on_each_member's_sign": {"agree": 2, "disagree": 0}, "on_each_pair's_order": {"agree": 1, "disagree": 0}}, "HSE06 against r²SCAN": {"on_each_member's_sign": {"agree": 2, "disagree": 0}, "on_each_pair's_order": {"agree": 1, "disagree": 0}, "mean_difference": -1.75, "mean_absolute_difference_as_percent_of_the_mean_size": 8.9, "mean_absolute_difference_in_changes_between_members_as_percent_of_their_mean_size": 9.9}, "PBEsol against r²SCAN": {"on_each_member's_sign": {"agree": 2, "disagree": 0}, "on_each_pair's_order": {"agree": 1, "disagree": 0}, "mean_difference": 0.2, "mean_absolute_difference_as_percent_of_the_mean_size": 1.5, "mean_absolute_difference_in_changes_between_members_as_percent_of_their_mean_size": 6.6}}}, {"quantity": "the guest's mean stiffness against being moved alone, as a change in per cent from that of the atom that it replaces", "methods_and_checks": ["Each value is from VASP's force constants in that method, our T-matrix for one defect, and phono3py's Boltzmann equation, with our own sum over the three lowest branches. HSE06 and PBEsol take part of their force constants from r²SCAN, so the three aren't independent. Scattering by free carriers is left out, and for dopants that give them the measured added resistivity is typically four times r²SCAN's. For other impurities r²SCAN's is typically off by a factor of 1.6, either way. Both missed our pass mark of 1.5."], "members": [{"member": "In2O3", "note": "It's at 24d (0.2838, 0, 0.25).", "r²SCAN": -36.0, "HSE06": -37.0, "PBEsol": -36.0}, {"member": "ordered InGaZnO4", "r²SCAN": -35.0, "HSE06": -37.0, "PBEsol": -35.0}], "agreement": {"margin": 2.0, "all methods": {"on_each_member's_sign": {"agree": 2, "disagree": 0}, "on_each_pair's_order": {"agree": 0, "disagree": 0, "too_close_to_tell": 1}}, "HSE06 against r²SCAN": {"on_each_member's_sign": {"agree": 2, "disagree": 0}, "on_each_pair's_order": {"agree": 0, "disagree": 0, "too_close_to_tell": 1}, "mean_difference": -1.5, "mean_absolute_difference_as_percent_of_the_mean_size": 4.2, "mean_absolute_difference_in_changes_between_members_as_percent_of_their_mean_size": null}, "PBEsol against r²SCAN": {"on_each_member's_sign": {"agree": 2, "disagree": 0}, "on_each_pair's_order": {"agree": 0, "disagree": 0, "too_close_to_tell": 1}, "mean_difference": 0.0, "mean_absolute_difference_as_percent_of_the_mean_size": 0.0, "mean_absolute_difference_in_changes_between_members_as_percent_of_their_mean_size": null}}}]}